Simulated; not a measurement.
{"material": "amorphous Si₅₂Al₄₈ oxynitride with 8% N", "family": "silicate glasses and oxynitrides", "design": {"base": "Al", "second": "Si", "second_percent": 52, "third": null, "third_percent": 0, "fourth": null, "fourth_percent": 0, "nitrogen": 8}, "nominal_atomic_percent": {"Al": 17.83, "N": 5.03, "O": 57.83, "Si": 19.31}, "method": "One cell of this glass, which learned potentials quenched from the melt and DFT then relaxed. One cell's values scatter about the glass's. Springs kept the hot anions from pairing. So fast a quench leaves more disorder than a real glass has, and the composition may really crystallise or unmix. VASP then calculated the cells in r²SCAN+rVV10 at one k-point, without spin. A cell counts as relaxed if no force is over 0.15 eV/Å. A learned potential proposes how the ions follow a strain or a field, and directions in which it slides are pinned. That can leave one cell's modulus a fifth too high. The moduli are Voigt's averages, an upper bound. Neighbours are counted within 1.32 times the cation's usual distance to its three nearest anions, and their means are over the cations. The mean bond length averages each kind of bond's median. The formation energy is from the elements' crystals and molecules, whose runs had their own cutoff and k-meshes, with no correction. The electrons' responses are plain r²SCAN's. The spectrum is of independent electrons on a finer mesh, with the empty bands raised by HSE06's shift. Tauc's line is fitted where α is 30,000 to 200,000 per cm, and no gap is given where it ends well below the cells' lowest transitions. The index is at 633 nm, from ε∞ in a finite field, with that spectrum's dispersion.", "check_against_measurements": {"summary": "Against measurements on dense films and bulk glasses of oxides and oxynitrides, this method's mean error, and its root-mean-square error in a change, were: density 1% low and 5% (45 cases); Young's modulus 18% low and 21% (29 cases); index 1% high and 3% (34 cases); dielectric constant κ 3% low and 37% (76 cases); Tauc gap 13% low and 23% (31 cases, and 1 with no value). Over amorphous materials of all sorts, they were 1% high and 2% for 50 bond lengths, and 1% high and 13% for 53 coordination numbers. No formation energy or thermal conductivity was compared.", "properties": {"density": {"bar": "met", "least_change_taken_as_resolved": "12%"}, "Young's modulus": {"bar": "missed, with an error in a change of 21% (23% among films), against a bar of 11% and 64% for predicting no change", "least_change_taken_as_resolved": "26%"}, "refractive index": {"bar": "missed, with an error in a change of 4.1% among films, against a bar of 3.5% and 19% for predicting no change", "least_change_taken_as_resolved": "7%"}, "dielectric constant κ": {"bar": "missed, with an error in a change of 37% (45% among films), against a bar of 15% and 90% for predicting no change", "least_change_taken_as_resolved": "57%"}, "Tauc gap": {"bar": "missed, with an error in a change of 23%, against a bar of 9% and 39% for predicting no change", "least_change_taken_as_resolved": "26%"}, "mean bond length": {"bar": "missed, with an error in a change of 2.7% among films, against a bar of 2% and 22% for predicting no change", "least_change_taken_as_resolved": "4%"}, "mean coordination number": {"bar": "missed, with an error in a change of 13% (15% among films), against a bar of 10% and 69% for predicting no change", "least_change_taken_as_resolved": "17%"}}}, "atoms_in_the_cell": {"Al": 19, "N": 5, "O": 59, "Si": 19}, "density_g_per_cm3": 2.8, "youngs_modulus_gpa": 114.779, "mean_coordination": 4.237, "mean_bond_length_angstrom": 1.728, "formation_energy_ev_per_atom": -2.883, "bulk_modulus_gpa": 79.485, "shear_modulus_gpa": 45.572, "failures": [], "structure_from_the_learned_potential": {"cubic_cell_side_angstrom": 10.714, "positions_angstrom": {"Al": [[2.85, 8.518, 5.886], [10.074, 2.144, 0.153], [0.49, 4.454, 1.976], [8.311, 0.086, 4.587], [8.99, 3.422, 6.591], [2.959, 0.361, 4.361], [0.0, 0.863, 5.943], [2.916, 5.413, 5.943], [1.822, 10.565, 1.044], [6.551, 9.92, 2.2], [0.681, 8.6, 10.152], [0.125, 6.738, 5.982], [4.005, 3.056, 5.022], [0.447, 1.243, 2.891], [5.438, 6.268, 5.641], [4.465, 8.226, 3.358], [7.373, 8.024, 4.773], [0.77, 9.526, 4.138], [1.429, 0.734, 8.783]], "N": [[1.768, 10.564, 2.951], [7.681, 10.397, 8.481], [0.554, 3.088, 3.232], [5.383, 8.537, 1.817], [7.699, 10.284, 0.794]], "O": [[2.97, 1.024, 8.111], [2.481, 3.442, 0.711], [0.316, 5.34, 4.846], [0.234, 7.787, 2.977], [4.565, 4.667, 5.716], [8.814, 7.127, 4.242], [7.847, 1.575, 3.815], [8.623, 7.79, 1.699], [4.935, 2.745, 1.523], [7.103, 6.457, 6.21], [2.936, 7.429, 3.072], [1.617, 8.538, 0.986], [10.695, 0.544, 7.743], [9.585, 5.38, 2.275], [6.397, 4.197, 9.152], [5.504, 6.263, 10.572], [9.154, 1.055, 9.789], [1.373, 10.199, 9.975], [0.281, 1.026, 1.177], [3.418, 1.997, 3.529], [1.522, 0.095, 5.481], [5.353, 2.322, 7.628], [1.95, 4.665, 9.082], [7.039, 8.106, 10.388], [3.652, 6.524, 8.458], [7.374, 4.139, 2.904], [3.202, 0.896, 0.674], [10.602, 2.745, 5.821], [5.254, 10.531, 7.261], [5.771, 7.354, 4.283], [9.33, 5.003, 7.125], [3.084, 8.871, 7.573], [3.753, 9.442, 4.627], [5.709, 8.184, 7.829], [0.097, 3.953, 0.294], [4.368, 8.549, 10.008], [0.901, 2.243, 9.567], [7.722, 6.306, 8.757], [8.598, 2.345, 7.838], [9.497, 7.424, 6.89], [1.577, 6.025, 6.97], [8.837, 2.867, 1.209], [8.957, 0.505, 6.204], [1.422, 5.874, 1.658], [7.562, 9.505, 3.639], [7.779, 5.199, 0.44], [7.726, 3.643, 5.453], [3.724, 6.95, 5.738], [3.879, 1.436, 5.747], [7.267, 9.265, 6.043], [10.128, 0.122, 4.094], [1.144, 7.223, 9.264], [5.596, 2.815, 4.081], [6.52, 1.639, 10.017], [4.244, 2.839, 9.782], [5.458, 0.422, 2.83], [1.115, 8.211, 5.385], [2.321, 3.847, 5.28], [9.693, 8.705, 10.251]], "Si": [[4.911, 1.881, 2.863], [0.708, 3.765, 4.754], [9.462, 7.009, 2.8], [6.55, 9.579, 7.451], [8.353, 8.729, 0.384], [5.523, 7.879, 0.285], [6.83, 5.571, 9.897], [7.62, 0.444, 10.07], [8.973, 0.775, 7.943], [3.714, 2.386, 0.505], [1.664, 7.37, 2.13], [5.723, 2.756, 9.145], [4.192, 8.103, 8.462], [1.461, 3.638, 10.18], [4.317, 1.102, 7.283], [7.268, 3.031, 4.087], [8.381, 6.304, 7.282], [2.062, 6.182, 8.554], [8.337, 4.314, 1.632]]}}, "structure_relaxed_by_dft": {"cubic_cell_side_angstrom": 10.69, "positions_angstrom": {"Al": [[2.839, 8.507, 5.871], [10.052, 2.134, 0.148], [0.507, 4.43, 1.958], [8.26, 0.059, 4.619], [8.986, 3.429, 6.59], [2.947, 0.364, 4.344], [10.681, 0.858, 5.925], [2.898, 5.404, 5.905], [1.814, 10.534, 1.043], [6.536, 9.894, 2.199], [0.683, 8.576, 10.127], [0.113, 6.719, 5.967], [3.991, 3.053, 5.008], [0.423, 1.221, 2.889], [5.423, 6.254, 5.639], [4.452, 8.211, 3.362], [7.356, 7.994, 4.761], [0.76, 9.494, 4.127], [1.432, 0.719, 8.752]], "N": [[1.754, 10.529, 2.941], [7.668, 10.374, 8.465], [0.54, 3.07, 3.216], [5.366, 8.517, 1.819], [7.691, 10.254, 0.801]], "O": [[2.974, 1.023, 8.096], [2.462, 3.431, 0.714], [0.327, 5.338, 4.813], [0.236, 7.765, 2.958], [4.551, 4.658, 5.704], [8.807, 7.107, 4.245], [7.826, 1.562, 3.836], [8.596, 7.751, 1.696], [4.927, 2.757, 1.517], [7.095, 6.472, 6.197], [2.926, 7.413, 3.079], [1.624, 8.515, 0.979], [10.673, 0.53, 7.723], [9.579, 5.358, 2.27], [6.392, 4.187, 9.146], [5.476, 6.249, 10.55], [9.133, 1.045, 9.771], [1.372, 10.171, 9.949], [0.277, 1.017, 1.171], [3.405, 1.998, 3.513], [1.521, 0.108, 5.471], [5.349, 2.324, 7.602], [1.947, 4.641, 9.042], [7.016, 8.086, 10.359], [3.65, 6.51, 8.436], [7.375, 4.13, 2.918], [3.202, 0.887, 0.677], [10.575, 2.746, 5.813], [5.25, 10.509, 7.226], [5.754, 7.337, 4.279], [9.345, 5.025, 7.084], [3.069, 8.861, 7.557], [3.75, 9.429, 4.618], [5.701, 8.168, 7.796], [0.087, 3.942, 0.279], [4.359, 8.547, 9.98], [0.898, 2.224, 9.535], [7.718, 6.285, 8.741], [8.605, 2.371, 7.855], [9.484, 7.448, 6.884], [1.569, 6.015, 6.944], [8.81, 2.855, 1.197], [8.923, 0.541, 6.205], [1.435, 5.85, 1.638], [7.54, 9.468, 3.623], [7.757, 5.207, 0.459], [7.703, 3.644, 5.471], [3.712, 6.943, 5.726], [3.87, 1.43, 5.724], [7.274, 9.274, 6.007], [10.09, 0.099, 4.106], [1.137, 7.19, 9.255], [5.583, 2.817, 4.075], [6.49, 1.623, 9.999], [4.225, 2.843, 9.756], [5.448, 0.424, 2.819], [1.109, 8.188, 5.366], [2.313, 3.832, 5.262], [9.673, 8.679, 10.231]], "Si": [[4.901, 1.884, 2.854], [0.701, 3.754, 4.732], [9.446, 6.982, 2.796], [6.547, 9.564, 7.426], [8.333, 8.699, 0.387], [5.5, 7.864, 0.289], [6.814, 5.567, 9.885], [7.601, 0.435, 10.057], [8.957, 0.787, 7.939], [3.704, 2.382, 0.504], [1.668, 7.345, 2.121], [5.709, 2.752, 9.123], [4.184, 8.09, 8.436], [1.453, 3.621, 10.143], [4.313, 1.103, 7.256], [7.254, 3.023, 4.102], [8.375, 6.314, 7.267], [2.059, 6.163, 8.527], [8.322, 4.304, 1.634]]}}, "run_times": ["melt and quench on the learned potential PET-MAD-S 1.6 (with VASP's single points, to correct its pressure), 6 runs (97 to 102 atoms): 4,628 to 7,487 s each on 4 vCPUs (AMD EPYC).", "r²SCAN+rVV10 relaxation in VASP, 6 runs (97 to 102 atoms): 222 to 410 s each on 16 vCPUs (AMD EPYC, Intel Xeon).", "r²SCAN response to a field in VASP, 4 runs (97 to 102 atoms): 711 to 1,221 s each on 16 vCPUs (AMD EPYC, Intel Xeon).", "r²SCAN response to a field in VASP (again, by damped steps, as the Born charges had missed their sum rule), 2 runs (97 to 102 atoms): 886 to 1,601 s each on 16 vCPUs (AMD EPYC).", "r²SCAN+rVV10 force constants in VASP, 4 runs (97 to 102 atoms): 492 to 578 s each on 16 vCPUs (AMD EPYC).", "r²SCAN+rVV10 elastic constants in VASP, 5 runs (97 to 102 atoms): 504 to 928 s each on 16 vCPUs (AMD EPYC, Intel Xeon).", "HSE06 levels in VASP, 4 runs (97 to 102 atoms): 73 to 162 s each on 16 vCPUs (AMD EPYC, Intel Xeon).", "r²SCAN optical spectrum in VASP, 4 runs (97 to 102 atoms): 435 to 549 s each on 16 vCPUs (AMD EPYC).", "r²SCAN+rVV10 elastic constants in VASP, with no result: 918 s on 16 vCPUs (Intel Xeon)."]}